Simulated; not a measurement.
{"formula": "Co2MnGa", "space_group": "Fm-3m", "property": "surface energy and work function", "of": {"face": "(1 1 1)", "terminations": ["half a plane of Co, with Mn at 0.82 Å beneath it as cut", "half a plane of Co, with Ga at 0.82 Å beneath it as cut"]}, "method": {"name": "r²SCAN on a slab", "program": "dft", "known_error": "In our r²SCAN tests on four faces of Fe and Ni, work functions were 0.25 to 1.0 eV too low, and Fe's mean surface energy matched measurement; other magnets' are untested."}, "notes": ["The slab was started in the crystal's magnetic order, and no other was tried at the face.", "The surface stress is rough: in our test on one face of a metal, it went from 0.8 to 1.9 N/m with the mesh and the thickness.", "The moments are sizes, for each element's outermost atoms, however deep those lie. Each is within a sphere whose radius is about 0.4 of its atom's shortest bond, so a change in that bond at the face changes the value by that alone.", "The cut leaves half of one plane on each side, and a face that ends in a whole plane can have very different values.", "The cut breaks 21.5 Co–Co (2.84 Å), 21.5 Co–Ga (2.46 Å), 21.5 Co–Mn (2.46 Å) and 21.5 Mn–Ga (2.84 Å) bonds per nm², for the two new faces together.", "The slab's two sides differ, so its energy and stress are their means, and any pair of numbers is in the order of the terminations.", "The slab is bare and stoichiometric. A learned potential (PET-OMat) chose its cut and starting positions, from which r²SCAN relaxed it, with its middle held. A reconstruction may have been missed, and no other thickness was tried.", "The remaining notes are on the crystal's structure and ground state.", "r²SCAN can give a metal moments that are too large, or that the real one lacks, and can choose the wrong order."], "values": {"mean_surface_energy_J_per_m2": 2.33, "work_function_eV": [4.07, 4.39], "mean_tensile_surface_stress_averaged_over_directions_N_per_m": 0.5, "outer_atoms_move_out_from_slab_middle_A": [{"Co": -0.02}, {"Co": -0.23}], "moment_within_spheres_of_topmost_atoms_μB": [{"Co": 1.85, "Mn": 3.59}, {"Co": 1.85, "Mn": 3.08}], "their_moment_within_spheres_in_the_crystal_μB": [{"Co": 0.89, "Mn": 2.95}, {"Co": 0.89, "Mn": 2.95}]}, "structure": {"cell": {"a": 5.677}, "sites": [["Co", "8c", 0.25, 0.25, 0.25], ["Mn", "4a", 0, 0, 0], ["Ga", "4b", 0.5, 0.5, 0.5]], "relaxed_in": "r²SCAN", "starting_structure": "a calculated one from the Materials Project", "slab": {"atoms": 32, "thickness_A": 13.1, "surface_cell": {"a": 4.01, "b": 6.95, "gamma": 90.0}}}, "ground_state": {"method": "r²SCAN", "program": "dft", "energy_above_hull_meV_per_atom": 0, "magnetic_order": "ferromagnetic"}, "notes_on_the_results": {"notes": ["Another cut of this face gives 2.3 J/m², as the mean of its two sides.", "Another cut of this face gives 2.36 J/m²."]}, "run_times": {"this_property": ["The learned potential PET-OMat, first guess at the structure, which DFT may not use (4 atoms): 9 s on 4 vCPUs (Intel Xeon).", "The learned potential PET-OMat, screening and relaxations of candidate slabs, 3 runs (at most 96 atoms): from 20 s (1 face) to 51 s (7 faces) on 16 vCPUs (AMD EPYC), summing to 92 s.", "r²SCAN relaxation in a fixed cell, 5 runs (spin-polarised, cell with vacuum): from 1.8 min (16 atoms, 81 k-points, 4 steps) to 20 min (32 atoms, 54 k-points, 4 steps) on 16 vCPUs (AMD EPYC), summing to 46 min.", "r²SCAN single point, 6 runs (spin-polarised): from 1.8 min (16 atoms, 196 k-points, cell with vacuum) to 9.6 min (32 atoms, 112 k-points, cell with vacuum) on 16 vCPUs (AMD EPYC), summing to 26 min.", "r²SCAN single point, 3 runs (4 atoms, spin-polarised): from 2.5 min (3,920 k-points) to 5.0 min (4,620 k-points) on 4 vCPUs (AMD EPYC), summing to 10 min.", "Together these used 20 vCPU-hours.", "These runs were for 5 cuts of its faces together."]}}